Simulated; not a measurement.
{"formula": "WO2F", "space_group": "C2/c", "property": "effective masses", "method": {"name": "r²SCAN+U without spin–orbit coupling or phonons, as the bare bands' conductivity masses, averaged over each edge's carriers at 300 K", "program": "The DFT code and BoltzTraP2 26.3.1", "known_error": "We have no test on magnets, whose masses depend strongly on the functional and the U."}, "notes": ["A carrier's mass is the harmonic mean over directions.", "The distance to the next band is the least at one k-point, among the states within 0.1 eV of the edge.", "Spin–orbit coupling on its heavy atoms can change the masses markedly.", "The moments are held in their order, which a real crystal may have lost at 300 K. Another order, even of nearly the same energy, can halve or double a heavy mass.", "Values are capped at 50 mₑ. A heavier mass is only rough, and the interpolation's noise can make it far too light.", "These masses can depend strongly on the U, and with the same U two codes differed by a quarter in one of our tests. Real carriers in such a crystal may hop as small polarons, which are left out.", "The remaining notes are on the crystal's structure and ground state.", "The gap in r²SCAN+U may be too narrow, but a U on Mo or W can also open a gap in a crystal that is really a metal.", "The magnetic orders were compared without spin–orbit coupling, which is strong on W, and can change which is lowest.", "r²SCAN+U can choose the wrong magnetic order, or give one to a crystal that really has none.", "A U can give moments to a compound with one d electron that really has none, as it does the metal SrVO₃, and VO₂, whose ions really pair."], "caution": "The crystal's structure or ground state is in some doubt; see the notes after the results.", "structure": {"cell": {"a": 9.743, "b": 5.394, "c": 5.4, "beta": 123.5}, "sites": [["W", "4c", 0.25, 0.25, 0], ["O", "8f", 0.2427, 0.0094, 0.7514], ["F", "4e", 0, 0.7282, 0.25]], "relaxed_in": "r²SCAN+U (U = 3 eV on W)", "starting_structure": "a calculated one from the Materials Project"}, "values": {"electron_mass_mₑ": 0.48, "electron_masses_by_direction_mₑ": {"along c": 0.32, "along b": 0.32, "normal to the bc plane": "over 50"}, "electron_density_of_states_mass_mₑ": 1.4, "effective_density_of_conduction_states_at_300_K_per_cm3": 4.1e+19, "distance_to_the_next_conduction_band_of_its_spin_eV": 0.66, "hole_mass_mₑ": 0.62, "hole_masses_by_direction_mₑ": {"along b": 0.42, "along c": 0.42, "normal to the bc plane": 28}, "hole_density_of_states_mass_mₑ": 11, "effective_density_of_valence_states_at_300_K_per_cm3": 8.9e+20, "distance_to_the_next_valence_band_of_its_spin_eV": 0.0}, "ground_state": {"method": "r²SCAN+U", "program": "dft", "energy_above_hull_meV_per_atom": 60, "magnetic_order": "antiferromagnetic"}, "notes_on_the_results": {"notes": ["Electrons: 0.32 mₑ along c, 0.32 along b and 2500 normal to the bc plane, with a harmonic mean of 0.48. Their density-of-states mass, with all bands and valleys, is 1.39 mₑ. At the edge's own wavevector, the next band of its spin lies 0.67 eV higher. Among the states within 0.1 eV of the edge, that vertical distance falls to about 0.66 eV.", "The magnetic cell is twice as large as the crystal's primitive cell. That folds the bands, so the next band can be the same one, brought from another wavevector.", "The remaining notes are on the crystal's structure and ground state.", "The crystal lies 60 meV per atom above another structure of this formula, one from the Materials Project in space group Imm2.", "The lowest calculated mixture of competing phases rests on the fitted energy of W, with which that metal's compounds are usually off by 0.1 eV for each of its atoms, and seldom by over 0.3. Alloys and other metal-rich compounds of W are left out in r²SCAN+U, and one of them might lower the mixture."]}, "run_times": {"this_property": ["r²SCAN+U single point with band energies, 7 runs (16 atoms, 150 k-points, spin-polarised): from 10 s (bands at 2 k-points) to 38 s (bands at 154 k-points) on 16 vCPUs (AMD EPYC), summing to 3.0 min.", "BoltzTraP2, band interpolation and Boltzmann transport (16 atoms, 6 bands, 729 irreducible k-points): 25 s on 4 vCPUs (Intel Xeon).", "Together these used 50 vCPU-minutes."]}}